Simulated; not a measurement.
{"material": "amorphous SiO₂/largely crystalline HfO₂ with an oxide layer of 50% Ca and 50% Sm", "family": "dipole layers between amorphous silica and largely crystalline hafnia", "design": {"dopant": "Sm", "codopant": "Ca", "share": 50}, "added_cations_1e14_per_cm2": {"Ca": 3.63, "Sm": 3.63}, "method": "Learned potentials made this structure. NEP89 quenched the two films, and PET-MAD relaxed them, and then, with every mass set to 25 u, melted the middle of the stack at 5000 K, held it at 3200 K for 4.5 ps, cooled it to 1400 K in 9 ps and then to 100 K, and relaxed it. r²SCAN in our DFT code at 500 eV (PAW, Γ point, dipole correction) then relaxed it for up to 12 steps, towards 0.12 eV/Å. Atoms tagged 0 stayed where the potentials put them, and those tagged 2 moved as one body. The undoped stacks' and crystalline oxides' values were calculated beforehand in our DFT code, with the same PAW files. A threshold shift is the vacuum step of a blank, which is the same stack with a layer of HfO₂, less this stack's. The learned potential is poor for open 4f shells, so it melted Y in place of Sm, and only the DFT relaxation tells the two apart. There Sm is trivalent, with its 4f electrons held in the core, so their levels are left out of the gap.", "check_against_measurements": "This method missed its check: for six elements, differences between mean shifts were 0.32 V off, where 0.25 was allowed and predicting no change gives 0.44. That supports a large change's direction, and not its size. The other quantities are unchecked. No measured shift was compared for Ca. No measured shift was compared for Sm.", "limits": "There is no silicon channel, gate metal or fixed charge, and the layer was put at the interface by hand. The potentials have no explicit long-range electrostatics. PET-MAD's energies favour large dipoles more than r²SCAN's do, so it probably exaggerates differences between layers. The slab's free faces can set its gap. The melt's height is fixed by an assumed volume for each oxide, which the added thickness mostly repeats.", "note": "This is one small glass. Its step scatters from glass to glass by 0.6 to 1.2 V, depending on the layer, so only the mean of many is a prediction. A state's shares are as our DFT code divides it among the atoms, and another division would give other shares.", "caution": "Some of these results are doubtful; see the notes after them.", "zero_of_the_shifts": "The blank only adds HfO₂ to HfO₂, which should shift nothing, yet its vacuum step lies 0.26 ± 0.05 V from that of the stack with no layer, for an unknown cause. So the zero of these shifts is unsure by about that much, and those from the blank were mostly more negative than the measured ones.", "threshold_shift_of_all_cells_V": {"mean": -0.645, "standard_error": 0.078, "cells": 128, "mean_from_the_stack_with_no_layer": -0.38}, "r2SCAN": {"vacuum_step_hafnia_less_silica_eV": -1.651, "slab_gap_eV": 3.469, "highest_filled_state_shares": {"Si": 0.03, "O": 0.94, "Hf": 0.0, "Ca": 0.02, "Sm": 0.0}, "lowest_empty_state_shares": {"Si": 0.0, "O": 0.4, "Hf": 0.58, "Ca": 0.01, "Sm": 0.01}, "threshold_shift_V": 0.046, "largest_force_left_eV_per_angstrom": 0.092, "dopants": {"Ca": {"effective_coordination_number": 4.2, "oxygen_bond_angstrom": 2.317, "share_of_its_oxygens_on_Si": 0.41, "share_of_its_oxygens_on_Hf": 0.65}, "Sm": {"effective_coordination_number": 5.79, "oxygen_bond_angstrom": 2.363, "share_of_its_oxygens_on_Si": 0.68, "share_of_its_oxygens_on_Hf": 0.42}}, "Si_O_Si_bridges": 41, "oxygens_on_one_Si": 14, "O_O_bonds": 0}, "structure_from_the_learned_potentials": {"cell_angstrom": [10.5, 10.5, 29.0], "elements": "Si Si O O Si O O Si O Si Si Si O O O O Si Si O O O O Si O O O O O Si O Si O O O O O Si O Si O Si O O O O O O O O O Si O Si Si Si Si O Si O O O O O Si Si O O O O O O Si O Hf O Hf O O O O O O O O O Hf O Hf Hf O O O O O O Hf Hf O Hf Hf O O O O O O Hf Hf O Hf Hf Hf O O Hf O Hf O O Hf O Hf O O Hf Hf O Hf O O O O O O Hf O O O O Hf O Hf O O O O O Ca O O Ca Sm O O Ca Ca O O Sm Sm Sm O", "tags": "011000010001101000101101010110100101011010111000000101110001111011010101222121111121211212211212111121122221112122212222222212112221112211221111111111111111111111", "positions_angstrom": [[4.136, 7.156, 6.291], [6.715, 1.949, 12.286], [7.07, 2.548, 10.779], [8.192, 3.64, 8.609], [0.783, 10.255, 5.943], [3.46, 0.611, 8.975], [5.888, 6.121, 8.509], [5.398, 6.265, 11.447], [10.328, 5.417, 7.888], [1.398, 2.364, 6.436], [1.23, 7.497, 5.862], [7.343, 9.475, 15.027], [8.352, 6.086, 13.319], [1.045, 3.868, 6.012], [2.671, 4.954, 10.721], [9.166, 0.664, 8.808], [3.33, 0.616, 7.367], [4.938, 7.411, 8.906], [5.056, 6.08, 12.999], [4.761, 0.127, 6.828], [6.091, 2.951, 13.438], [7.498, 5.753, 16.724], [5.347, 4.935, 7.487], [5.604, 0.782, 11.981], [4.253, 4.158, 8.396], [9.006, 8.417, 12.084], [7.31, 9.97, 7.044], [1.188, 6.763, 9.959], [7.833, 7.532, 12.694], [4.71, 5.647, 6.172], [8.322, 3.399, 10.204], [0.608, 2.029, 7.817], [0.932, 1.259, 5.307], [1.167, 1.043, 10.123], [3.703, 7.352, 7.85], [5.246, 4.771, 10.769], [5.804, 9.42, 7.112], [3.482, 2.625, 10.479], [9.334, 4.938, 12.522], [8.168, 1.87, 6.662], [10.455, 1.632, 9.253], [9.794, 10.191, 6.539], [3.672, 0.931, 13.798], [8.07, 1.261, 12.778], [2.205, 7.021, 12.485], [0.265, 6.257, 5.418], [1.03, 7.616, 7.491], [5.348, 8.243, 6.044], [2.071, 10.156, 6.961], [5.714, 8.797, 8.616], [7.937, 3.423, 7.036], [9.789, 2.679, 10.264], [8.584, 0.428, 7.286], [2.781, 1.174, 10.3], [3.904, 4.139, 10.056], [1.621, 6.061, 11.347], [6.418, 3.913, 6.859], [10.377, 4.962, 6.325], [2.784, 7.264, 5.434], [4.53, 7.259, 10.45], [6.841, 7.116, 11.426], [8.462, 4.693, 11.153], [3.093, 0.142, 11.473], [0.256, 6.779, 8.656], [4.301, 0.028, 12.548], [2.214, 9.408, 14.888], [2.973, 2.084, 6.738], [9.407, 7.567, 9.0], [0.846, 8.879, 5.092], [0.288, 5.409, 12.036], [8.918, 4.305, 6.081], [2.268, 0.559, 14.646], [3.607, 0.272, 23.844], [10.227, 7.269, 22.381], [6.093, 2.02, 22.081], [0.569, 5.627, 19.58], [6.091, 5.519, 22.088], [4.938, 7.182, 20.276], [7.72, 3.538, 19.073], [0.573, 0.25, 16.606], [6.208, 0.068, 15.424], [7.072, 8.325, 13.884], [0.842, 9.018, 22.088], [1.529, 3.73, 16.345], [0.84, 5.52, 22.094], [8.988, 7.314, 17.004], [4.728, 3.804, 20.244], [2.314, 2.02, 23.473], [2.977, 5.065, 16.651], [8.856, 3.768, 23.849], [8.816, 2.025, 21.885], [4.867, 8.665, 18.072], [10.161, 0.288, 20.268], [3.569, 2.027, 21.889], [7.629, 3.04, 15.85], [10.227, 3.77, 22.378], [4.143, 1.97, 19.503], [4.65, 5.669, 17.981], [8.487, 3.967, 17.325], [1.319, 1.983, 17.277], [6.092, 9.019, 22.085], [9.831, 2.459, 17.865], [10.257, 3.885, 20.266], [3.568, 9.018, 21.892], [3.605, 3.769, 23.847], [8.814, 5.518, 21.892], [2.313, 5.518, 23.477], [3.592, 8.788, 19.664], [7.668, 7.677, 18.831], [9.026, 9.086, 19.708], [2.313, 9.018, 23.476], [1.248, 8.894, 16.738], [8.856, 0.272, 23.839], [8.854, 7.269, 23.851], [7.562, 9.018, 23.473], [9.979, 7.213, 20.314], [10.23, 0.27, 22.372], [6.414, 3.768, 23.898], [3.564, 5.518, 21.891], [7.564, 2.02, 23.469], [3.604, 7.268, 23.846], [4.98, 0.27, 22.374], [6.417, 0.271, 23.899], [1.164, 3.768, 23.905], [3.755, 5.583, 19.785], [7.562, 5.518, 23.476], [10.267, 7.831, 15.631], [9.044, 1.947, 19.703], [1.167, 0.27, 23.899], [1.164, 7.271, 23.908], [6.414, 7.27, 23.901], [5.199, 6.82, 15.524], [4.627, 0.122, 20.154], [2.31, 1.928, 18.951], [4.976, 3.769, 22.373], [8.816, 9.016, 21.89], [2.224, 4.812, 18.654], [2.286, 7.012, 19.895], [0.842, 2.021, 22.085], [4.977, 7.267, 22.375], [2.277, 9.326, 18.367], [5.859, 7.154, 17.283], [7.915, 0.321, 19.219], [5.046, 1.803, 17.776], [0.87, 0.937, 13.946], [10.086, 8.627, 18.084], [9.817, 5.613, 17.971], [0.002, 9.142, 13.633], [2.82, 1.357, 15.97], [4.441, 4.131, 15.57], [8.157, 8.807, 10.012], [5.012, 1.977, 15.457], [8.786, 10.127, 14.818], [4.521, 9.056, 13.029], [6.24, 10.406, 17.82], [7.522, 5.712, 20.07], [9.397, 3.769, 13.579], [2.398, 6.867, 16.132], [6.251, 4.961, 14.577], [9.245, 1.8, 14.402], [3.565, 7.524, 14.093], [7.37, 8.541, 16.434]]}, "structure_after_r2SCAN": {"cell_angstrom": [10.5, 10.5, 29.0], "elements": "Si Si O O Si O O Si O Si Si Si O O O O Si Si O O O O Si O O O O O Si O Si O O O O O Si O Si O Si O O O O O O O O O Si O Si Si Si Si O Si O O O O O Si Si O O O O O O Si O Hf O Hf O O O O O O O O O Hf O Hf Hf O O O O O O Hf Hf O Hf Hf O O O O O O Hf Hf O Hf Hf Hf O O Hf O Hf O O Hf O Hf O O Hf Hf O Hf O O O O O O Hf O O O O Hf O Hf O O O O O Ca O O Ca Sm O O Ca Ca O O Sm Sm Sm O", "tags": "011000010001101000101101010110100101011010111000000101110001111011010101222121111121211212211212111121122221112122212222222212112221112211221111111111111111111111", "positions_angstrom": [[4.136, 7.156, 6.291], [6.983, 1.557, 12.14], [7.231, 2.352, 10.716], [8.192, 3.64, 8.609], [0.783, 10.255, 5.943], [3.46, 0.611, 8.975], [5.888, 6.121, 8.509], [5.635, 6.116, 11.332], [10.328, 5.417, 7.888], [1.398, 2.364, 6.436], [1.23, 7.497, 5.862], [7.795, 9.034, 15.022], [8.609, 5.962, 13.268], [1.045, 3.868, 6.012], [2.856, 4.978, 10.764], [9.166, 0.664, 8.808], [3.33, 0.616, 7.367], [4.938, 7.411, 8.906], [5.38, 5.796, 12.883], [4.761, 0.127, 6.828], [6.439, 2.466, 13.378], [7.981, 5.221, 16.678], [5.347, 4.935, 7.487], [5.842, 0.441, 11.758], [4.253, 4.158, 8.396], [9.279, 8.216, 12.019], [7.31, 9.97, 7.044], [1.175, 6.634, 9.969], [8.065, 7.366, 12.587], [4.71, 5.647, 6.172], [8.391, 3.326, 10.166], [0.608, 2.029, 7.817], [0.932, 1.259, 5.307], [1.196, 0.967, 10.144], [3.703, 7.352, 7.85], [5.422, 4.626, 10.654], [5.804, 9.42, 7.112], [3.49, 2.593, 10.508], [9.458, 4.742, 12.474], [8.168, 1.87, 6.662], [10.505, 1.581, 9.247], [9.794, 10.191, 6.539], [4.057, 0.536, 13.754], [8.363, 0.814, 12.49], [2.14, 6.94, 12.528], [0.265, 6.257, 5.418], [1.03, 7.616, 7.491], [5.348, 8.243, 6.044], [2.071, 10.156, 6.961], [5.714, 8.797, 8.616], [7.937, 3.423, 7.036], [9.889, 2.683, 10.224], [8.584, 0.428, 7.286], [2.817, 1.125, 10.325], [3.996, 4.078, 10.05], [1.678, 5.952, 11.343], [6.418, 3.913, 6.859], [10.377, 4.962, 6.325], [2.784, 7.264, 5.434], [4.657, 7.148, 10.468], [7.06, 6.988, 11.324], [8.51, 4.597, 11.145], [3.225, 0.06, 11.44], [0.256, 6.779, 8.656], [4.518, -0.257, 12.374], [2.626, 9.019, 14.87], [2.973, 2.084, 6.738], [9.447, 7.616, 9.01], [0.846, 8.879, 5.092], [0.453, 5.08, 12.013], [8.918, 4.305, 6.081], [2.671, 0.162, 14.623], [4.164, -0.344, 23.792], [10.784, 6.653, 22.329], [6.65, 1.404, 22.029], [1.089, 5.027, 19.528], [6.648, 4.903, 22.036], [5.51, 6.558, 20.226], [8.223, 2.981, 19.077], [1.053, -0.241, 16.674], [6.708, -0.388, 15.529], [7.269, 8.123, 13.77], [1.399, 8.402, 22.036], [1.956, 3.279, 16.279], [1.397, 4.904, 22.042], [9.499, 6.765, 16.955], [5.237, 3.202, 20.198], [2.871, 1.404, 23.421], [3.408, 4.602, 16.59], [9.413, 3.152, 23.797], [9.374, 1.409, 21.833], [5.402, 8.108, 18.045], [10.7, -0.297, 20.216], [4.126, 1.411, 21.837], [8.033, 2.484, 15.846], [10.784, 3.154, 22.326], [4.564, 1.385, 19.514], [5.13, 5.139, 17.889], [8.921, 3.41, 17.308], [1.768, 1.524, 17.25], [6.649, 8.403, 22.033], [10.28, 1.932, 17.816], [10.818, 3.275, 20.219], [4.125, 8.402, 21.84], [4.162, 3.153, 23.795], [9.371, 4.902, 21.84], [2.87, 4.902, 23.425], [4.128, 8.185, 19.615], [8.211, 7.154, 18.775], [9.562, 8.505, 19.669], [2.87, 8.402, 23.424], [1.725, 8.409, 16.736], [9.413, -0.344, 23.787], [9.411, 6.653, 23.799], [8.119, 8.402, 23.421], [10.511, 6.612, 20.267], [10.787, -0.346, 22.32], [6.972, 3.152, 23.846], [4.121, 4.902, 21.839], [8.121, 1.404, 23.417], [4.161, 6.652, 23.794], [5.537, -0.346, 22.322], [6.974, -0.345, 23.847], [1.721, 3.152, 23.853], [4.305, 4.985, 19.715], [8.119, 4.902, 23.424], [10.749, 7.331, 15.585], [9.569, 1.358, 19.659], [1.724, -0.346, 23.847], [1.721, 6.655, 23.856], [6.971, 6.654, 23.849], [5.68, 6.416, 15.446], [5.146, -0.467, 20.109], [2.737, 1.4, 18.932], [5.533, 3.153, 22.321], [9.373, 8.4, 21.838], [2.74, 4.238, 18.603], [2.84, 6.419, 19.865], [1.399, 1.405, 22.033], [5.534, 6.651, 22.323], [2.813, 8.767, 18.35], [6.358, 6.612, 17.198], [8.444, -0.256, 19.196], [5.495, 1.292, 17.813], [1.273, 0.568, 13.943], [10.631, 8.034, 18.058], [10.293, 5.033, 17.949], [0.48, 8.559, 13.543], [3.251, 0.915, 15.954], [4.851, 3.752, 15.476], [8.327, 8.934, 10.104], [5.476, 1.547, 15.468], [9.227, 9.666, 14.707], [4.695, 8.733, 12.743], [6.701, 9.902, 17.87], [8.074, 5.181, 20.017], [9.295, 3.566, 13.529], [2.852, 6.442, 16.153], [6.764, 4.541, 14.41], [9.565, 1.378, 14.218], [3.923, 7.165, 14.039], [7.909, 7.984, 16.328]]}, "notes_on_the_results": {"known_limit": "Where our DFT code holds a lanthanide's 4f shell in the core, it uses pslibrary's PAW files with an added f projector. That projector was set by agreement with VASP, so a repeat in VASP isn't wholly independent. "}, "run_times": ["melt and quench of 2 cells with the learned potential PET-MAD, 64 runs (162 atoms): 2,143 to 5,808 s each on 4 vCPUs (AMD EPYC, Intel Xeon).", "r²SCAN relaxation in our DFT code, 128 runs (162 atoms): 126 to 911 s each on 16 vCPUs (AMD EPYC, Intel Xeon).", "HSE06 single point in our DFT code, 4 runs (162 atoms): 661 to 1,191 s each on 16 vCPUs (AMD EPYC, Intel Xeon)."]}